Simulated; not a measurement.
{"formula": "PdAu5Sn8", "space_group": "I-4", "property": "Bader charges", "method": {"name": "r²SCAN, with Bader's analysis of the density", "program": "our DFT code", "known_error": "In our tests on over 100 crystals, our DFT code's and VASP's mean charges of an element differed by 0.01 e in the median, and by about 0.3 e at most, in perchlorates, where our DFT code's match a calculation with all the electrons."}, "notes": ["A Bader charge is not an oxidation state: in a salt it's usually smaller, and in an alloy it also counts how the atoms share the space.", "Our own script averages the atoms' charges, and gives any maximum of the density on a bond between two like atoms of a non-metal or metalloid to those atoms.", "Electrons between the atoms, as in an electride, count as an atom's unless the density has a maximum there.", "The values leave out spin–orbit coupling."], "structure": {"cell": {"a": 8.74, "c": 8.43}, "sites": [["Pd", "2a", 0, 0, 0], ["Au", "2c", 0, 0.5, 0.25], ["Au", "8g", 0.1342, 0.2657, 0.5927], ["Sn", "8g", 0.0328, 0.184, 0.284], ["Sn", "8g", 0.087, 0.3141, 0.9216]], "relaxed_in": "r²SCAN", "starting_structure": "a calculated one from the Alexandria database"}, "values": {"mean_charges_e": {"Pd": -0.64, "Au": -0.8, "Sn": 0.58}, "mean_basin_volumes_Å3": {"Pd": 21.1, "Au": 25.1, "Sn": 21.9}}, "ground_state": {"method": "r²SCAN", "program": "our DFT code", "energy_above_hull_meV_per_atom": 142, "magnetic_order": "none"}, "run_times": {"this_property": ["Our DFT code, r²SCAN single point with Bader charges (14 atoms, 256 k-points): 11 s on 16 vCPUs (AMD EPYC)."]}}